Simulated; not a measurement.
{"formula": "V4O3F9", "space_group": "C2", "property": "infrared spectrum", "method": {"name": "r²SCAN+U (U = 1 eV on V), from the harmonic vibrations at Γ and the Born charges, with those charges from Berry phases, and with the electronic permittivity in HSE06", "program": "dft", "known_error": "In our tests of r²SCAN on 200 measured infrared and Raman lines of 41 crystals, half of the frequencies were within 1.6% and nine in ten within 7%, soft ones worst, but no intensity was compared with a measurement; none of those tests was on a magnet."}, "notes": ["In our tests HSE06's electronic permittivity was 5% below the measured one in MnO, and 7 to 25% below PBEsol+U's in four oxides.", "By symmetry, the optical modes are 22A + 23B, seen in both Raman and infrared spectra.", "Only a few kinds of bond are examined in naming a mode's motion, so it may also stretch others.", "The lines are at their harmonic, transverse frequencies, and a negative one is imaginary. Stability away from Γ wasn't calculated. Intensities are areas, averaged over directions and for a mole of the formula as it's written. A relative one has the largest as 100. Brackets give the direction of the field that is absorbed. Only the main shares of the kinetic energy are given.", "The remaining notes are on the crystal's structure and ground state.", "In our tests on five chlorides and bromides, the gap in r²SCAN with a U was up to 1.5 eV too narrow. We have tested no fluoride, whose gap may be several eV too narrow.", "r²SCAN+U can choose the wrong magnetic order, or give one to a crystal that really has none.", "A U can give moments to a compound with one d electron that really has none, as it does the metal SrVO₃, and VO₂, whose ions really pair."], "caution": "Some of these results are doubtful; see the notes after them.", "values": {"infrared_active_lines": 45, "strongest_line_cm-1": null, "as_calculated_for_the_unstable_structure": {"strongest_line_cm-1": 524, "its_intensity_km_per_mol": 1316, "total_intensity_km_per_mol": 11368, "highest_polar_longitudinal_frequency_cm-1": 881, "lines": [{"frequency_cm-1": -387, "symmetry": "B (⊥ b)", "relative_intensity": 51, "raman_active": true, "kinetic_energy": "O 56%, V 31%", "motion": "stretches V–O"}, {"frequency_cm-1": 105, "symmetry": "B (⊥ b)", "relative_intensity": 0, "raman_active": true, "kinetic_energy": "F 85%"}, {"frequency_cm-1": 112, "symmetry": "A (∥ b)", "relative_intensity": 0, "raman_active": true, "kinetic_energy": "F 86%"}, {"frequency_cm-1": 115, "symmetry": "B (⊥ b)", "relative_intensity": 0, "raman_active": true, "kinetic_energy": "F 53%, O 25%, V 22%"}, {"frequency_cm-1": 121, "symmetry": "A (∥ b)", "relative_intensity": 2, "raman_active": true, "kinetic_energy": "F 73%, O 15%"}, {"frequency_cm-1": 130, "symmetry": "B (⊥ b)", "relative_intensity": 1, "raman_active": true, "kinetic_energy": "F 75%, V 21%"}, {"frequency_cm-1": 155, "symmetry": "A (∥ b)", "relative_intensity": 0, "raman_active": true, "kinetic_energy": "F 61%, V 22%, O 17%"}, {"frequency_cm-1": 167, "symmetry": "A (∥ b)", "relative_intensity": 1, "raman_active": true, "kinetic_energy": "F 95%"}, {"frequency_cm-1": 180, "symmetry": "B (⊥ b)", "relative_intensity": 0, "raman_active": true, "kinetic_energy": "F 80%, O 16%"}, {"frequency_cm-1": 186, "symmetry": "A (∥ b)", "relative_intensity": 1, "raman_active": true, "kinetic_energy": "F 89%"}, {"frequency_cm-1": 208, "symmetry": "A (∥ b)", "relative_intensity": 0, "raman_active": true, "kinetic_energy": "F 84%"}, {"frequency_cm-1": 213, "symmetry": "B (⊥ b)", "relative_intensity": 4, "raman_active": true, "kinetic_energy": "F 62%, V 37%"}, {"frequency_cm-1": 217, "symmetry": "A (∥ b)", "relative_intensity": 1, "raman_active": true, "kinetic_energy": "F 72%, V 26%"}, {"frequency_cm-1": 220, "symmetry": "B (⊥ b)", "relative_intensity": 0, "raman_active": true, "kinetic_energy": "F 72%, O 17%"}, {"frequency_cm-1": 246, "symmetry": "A (∥ b)", "relative_intensity": 3, "raman_active": true, "kinetic_energy": "O 44%, F 29%, V 27%", "motion": "bends V₄O₃ groups"}, {"frequency_cm-1": 250, "symmetry": "A (∥ b)", "relative_intensity": 8, "raman_active": true, "kinetic_energy": "F 77%"}, {"frequency_cm-1": 258, "symmetry": "B (⊥ b)", "relative_intensity": 23, "raman_active": true, "kinetic_energy": "F 66%, V 24%"}, {"frequency_cm-1": 260, "symmetry": "A (∥ b)", "relative_intensity": 24, "raman_active": true, "kinetic_energy": "F 54%, V 41%"}, {"frequency_cm-1": 275, "symmetry": "B (⊥ b)", "relative_intensity": 10, "raman_active": true, "kinetic_energy": "F 83%"}, {"frequency_cm-1": 280, "symmetry": "B (⊥ b)", "relative_intensity": 7, "raman_active": true, "kinetic_energy": "F 85%"}, {"frequency_cm-1": 294, "symmetry": "A (∥ b)", "relative_intensity": 9, "raman_active": true, "kinetic_energy": "F 51%, V 26%, O 23%"}, {"frequency_cm-1": 304, "symmetry": "B (⊥ b)", "relative_intensity": 9, "raman_active": true, "kinetic_energy": "F 73%, V 21%"}, {"frequency_cm-1": 324, "symmetry": "B (⊥ b)", "relative_intensity": 13, "raman_active": true, "kinetic_energy": "V 49%, F 30%, O 20%"}, {"frequency_cm-1": 330, "symmetry": "A (∥ b)", "relative_intensity": 6, "raman_active": true, "kinetic_energy": "F 46%, V 31%, O 23%"}, {"frequency_cm-1": 337, "symmetry": "B (⊥ b)", "relative_intensity": 9, "raman_active": true, "kinetic_energy": "F 44%, V 37%, O 19%"}, {"frequency_cm-1": 353, "symmetry": "A (∥ b)", "relative_intensity": 0, "raman_active": true, "kinetic_energy": "F 43%, O 34%, V 23%"}, {"frequency_cm-1": 360, "symmetry": "B (⊥ b)", "relative_intensity": 44, "raman_active": true, "kinetic_energy": "O 54%, F 23%, V 22%", "motion": "bends V₄O₃ groups"}, {"frequency_cm-1": 367, "symmetry": "B (⊥ b)", "relative_intensity": 3, "raman_active": true, "kinetic_energy": "O 41%, V 35%, F 24%", "motion": "bends V₄O₃ groups"}, {"frequency_cm-1": 373, "symmetry": "A (∥ b)", "relative_intensity": 1, "raman_active": true, "kinetic_energy": "V 48%, F 32%, O 20%", "motion": "bends V₄O₃ groups"}, {"frequency_cm-1": 400, "symmetry": "B (⊥ b)", "relative_intensity": 12, "raman_active": true, "kinetic_energy": "O 51%, F 26%, V 23%", "motion": "bends V₄O₃ groups"}, {"frequency_cm-1": 401, "symmetry": "A (∥ b)", "relative_intensity": 4, "raman_active": true, "kinetic_energy": "V 57%, F 31%"}, {"frequency_cm-1": 416, "symmetry": "B (⊥ b)", "relative_intensity": 46, "raman_active": true, "kinetic_energy": "V 59%, O 27%", "motion": "stretches V–O"}, {"frequency_cm-1": 419, "symmetry": "A (∥ b)", "relative_intensity": 1, "raman_active": true, "kinetic_energy": "V 51%, O 38%", "motion": "stretches V–O"}, {"frequency_cm-1": 467, "symmetry": "B (⊥ b)", "relative_intensity": 65, "raman_active": true, "kinetic_energy": "F 89%", "motion": "stretches V–F"}, {"frequency_cm-1": 476, "symmetry": "B (⊥ b)", "relative_intensity": 81, "raman_active": true, "kinetic_energy": "F 74%, V 20%", "motion": "stretches V–F"}, {"frequency_cm-1": 481, "symmetry": "A (∥ b)", "relative_intensity": 29, "raman_active": true, "kinetic_energy": "F 60%, V 36%", "motion": "stretches V–F"}, {"frequency_cm-1": 482, "symmetry": "A (∥ b)", "relative_intensity": 22, "raman_active": true, "kinetic_energy": "F 74%, V 23%", "motion": "stretches V–F"}, {"frequency_cm-1": 494, "symmetry": "A (∥ b)", "relative_intensity": 12, "raman_active": true, "kinetic_energy": "F 63%, V 31%", "motion": "stretches V–F"}, {"frequency_cm-1": 496, "symmetry": "B (⊥ b)", "relative_intensity": 50, "raman_active": true, "kinetic_energy": "F 82%", "motion": "stretches V–F"}, {"frequency_cm-1": 511, "symmetry": "A (∥ b)", "relative_intensity": 14, "raman_active": true, "kinetic_energy": "F 46%, V 37%, O 18%", "motion": "stretches V–F"}, {"frequency_cm-1": 524, "symmetry": "B (⊥ b)", "relative_intensity": 100, "raman_active": true, "kinetic_energy": "F 86%", "motion": "stretches V–F"}, {"frequency_cm-1": 560, "symmetry": "A (∥ b)", "relative_intensity": 84, "raman_active": true, "kinetic_energy": "F 80%, V 20%", "motion": "stretches V–F"}, {"frequency_cm-1": 587, "symmetry": "B (⊥ b)", "relative_intensity": 56, "raman_active": true, "kinetic_energy": "F 75%, V 19%", "motion": "stretches V–F"}, {"frequency_cm-1": 831, "symmetry": "B (⊥ b)", "relative_intensity": 38, "raman_active": true, "kinetic_energy": "O 78%, V 18%", "motion": "stretches V–O"}, {"frequency_cm-1": 860, "symmetry": "A (∥ b)", "relative_intensity": 19, "raman_active": true, "kinetic_energy": "O 78%, V 21%", "motion": "stretches V–O"}]}}, "structure": {"cell": {"a": 9.252, "b": 5.111, "c": 8.854, "beta": 108.22}, "sites": [["V", "4c", 0.1126, 0, 0.879], ["V", "4c", 0.1191, 0.4568, 0.3708], ["O", "2a", 0, 0.0741, 0], ["O", "4c", 0.0108, 0.2037, 0.2959], ["F", "2b", 0, 0.5856, 0.5], ["F", "4c", 0.0035, 0.6882, 0.201], ["F", "4c", 0.2388, 0.8999, 0.7473], ["F", "4c", 0.2434, 0.7855, 0.4485], ["F", "4c", 0.2465, 0.2929, 0.9499]], "relaxed_in": "r²SCAN+U (U = 1 eV on V)", "starting_structure": "a calculated one from the Materials Project"}, "ground_state": {"method": "r²SCAN+U", "program": "dft", "energy_above_hull_meV_per_atom": 5, "magnetic_order": "antiferromagnetic"}, "notes_on_the_results": {"notes": ["For one entry of the Born tensor of the site O1, r²SCAN+U gives 0.83 e and HSE06 gives 3.33 e. So large a difference is rare in our runs, and either calculation's Born charges may be far off, as may any figure that rests on them.", "The second strongest line, at 560 cm⁻¹, is 84% as strong as the strongest, so a small error could make them change places. No line or strength counts as a value, since the structure is unstable.", "The Born charges, as means over directions and each element's atoms, are 3.60 for V, −0.58 for O and −1.41 for F. A line's dipole needn't follow from the mean Born charges, since their principal values run from 0.16 to 5.35 for V, from −2.38 to 3.46 for O and from −3.89 to 0.21 for F.", "An imaginary frequency means that in r²SCAN+U the crystal would distort along that vibration. Moving the atoms along the vibration at 387i cm⁻¹ would lower the space group to P1."]}, "run_times": {"this_property": ["r²SCAN+U finite-difference Γ-point phonons with their ground state (32 atoms, 72 k-points, spin-polarised): 71 min on 16 vCPUs (Intel Xeon).", "r²SCAN+U single point with Berry-phase polarisation, 49 runs (32 atoms, 256 k-points, spin-polarised): 66 s to 13 min each on 16 vCPUs, summing to 6.3 h.", "HSE06 single point (32 atoms, 25 k-points, spin-polarised): 10 min on 16 vCPUs (AMD EPYC).", "HSE06 DFPT permittivity and Born charges with their ground state (32 atoms, 25 k-points, further k-points of its own for the field's response, spin-polarised): 27 min on 32 vCPUs (Intel Xeon).", "Together these used 136 vCPU-hours."]}}